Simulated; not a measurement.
{"property": "charge levels of a point defect", "host": "SiGe, ordered as zinc blende (the real alloy is random)", "formula": "SiGe", "space_group": "F-43m", "defect": "B on a site of Si", "symbol": "B_Si", "method": "The defects' values and the gaps are calculated by DFT, and not measured. The main ones are the hybrid HSE06's, with r²SCAN's beside them where those were obtained. The program is the DFT code, a plane-wave PAW code, at 420 eV, with one mean-value k-point in each supercell. In every functional the cell is held at r²SCAN's lattice, and the host's sites and the distances between them are r²SCAN's. At each charge r²SCAN relaxed many starts in the small cell (sites, bonds made or broken, spins and random moves), and the best of those in the main cell. HSE06 then relaxed the best few at the charges that might be stable, with further starts where a carrier might settle on one atom. In the main cell the lowest states' energies add r²SCAN's change from that k-point to a 2×2×2 mesh. Charged cells have Kumagai and Oba's correction (Phys. Rev. B 89, 195205), by our own code, with the static permittivity. Band edges are the perfect crystal's in the same functional, a hybrid's from a coarse mesh plus r²SCAN's change to a fine one, and they aren't shifted to the measured gap. As a check of the size, r²SCAN's lowest structures were relaxed again in the large cell. There is no spin–orbit coupling, dispersion term or vibrational energy. Each run's spin is collinear and fixed. Open shells with no net spin were tried only on dangling bonds in a covalent crystal, or where some moments had turned over by themselves. Holes on separate anions were mostly tried only with parallel spins, so their net spin is undecided.", "known_error": "Against 60 measured levels of pairs, most of them in Si and none a deep one in an oxide, this method's HSE06 missed by 0.09 eV on average and by at most 0.42, so close levels or spins may be in the wrong order, and 14 of the 60 came out metastable or at or beyond a band's edge. Against 18 measured binding energies HSE06 missed by 0.21 eV on average and by at most 0.74, nearly always binding too strongly. Other functionals' values weren't checked against measurements. Levels in wide-gap oxides and nitrides are probably less sure, since they move with the share of exact exchange. The large cell moved about 95% of r²SCAN's levels and bindings by 0.09 eV or less, though it tends to move a layered host's further. Searching 61 defects again, with three times the random moves, found a lower state in HSE06 for 5 of them, by 0.2 to 0.5 eV, and at 7 of 183 stable charges.", "definitions": "Each charge has the lowest sites, shape and spin that were found for it, so a level may join states on unlike sites. Levels are thermodynamic. Stable charges, structures and unlabelled values are HSE06's. A level at or just beyond an edge is of a localised state, and may lie inside the real gap, above all where HSE06's is too narrow. Another functional's values are for the same charges, from its own valence band, and may lie outside its own gap. They're left out where no such state was obtained in it, or its lowest isn't counted. A state isn't counted if a carrier has over 30% of its weight spread on the far half of the atoms, so shallow, hydrogen-like levels are missing, and such a donor or acceptor shows as charged across the gap. Nor is one in which the host breaks down at an extreme charge, by joining its anions with more holes than the parts bring or by further atoms leaving their sites, though most that have a milder charge's shape do count, as do most pairs with v_O at +2. Such states weren't searched in full. A state's energy is its cell's less the perfect cell's, with its electrons exchanged at the valence band's top and no reservoir for its atoms. Its nearest atoms are in Å from its middle. An atom's moment is the spin in its share of the cell, which can be a neighbour's dangling bond's. A small v is a vacancy.", "notes_with_values_in_HSE06_unless_they_name_another_method": ["Some of these results are doubtful; see the notes after them."], "band_gap_eV": {"HSE06": 1.1, "r2SCAN": 0.77}, "stable_charges_in_HSE06": [-1], "charge_transition_levels": [], "states": [{"method": "HSE06, with r²SCAN's change to the finer mesh in its energy", "charge": -1, "stable_for_fermi_levels_eV": [0.0, 1.1], "net_spin_μB": 0, "structure": "One B lies on a 4-fold site of Si, with 4 Ge at 2.14 Å.", "energy_eV": {"HSE06": 481.56}, "of_which_Kumagai_Oba_correction_eV": 0.116, "nearest_atoms": ["B 0.00 0.00 0.00", "Ge -1.23 -1.24 -1.23", "Ge 1.24 1.23 -1.23", "Ge -1.23 1.23 1.24", "Ge 1.23 -1.23 1.24"]}], "search": {"charges_tried": [-3, -2, -1, 0, 1], "r2SCAN_relaxations_in_the_small_cell": 195, "r2SCAN_relaxations_in_the_main_cell": 7, "HSE06_relaxations": 1}, "host_crystal": {"lattice": "relaxed in r²SCAN", "primitive_cell_Å": ["2.7725 -2.7725 0.0000", "-2.7725 0.0000 -2.7724", "2.7725 2.7725 0.0000"], "atoms_Å": ["Ge 2.7725 2.7725 0.0000", "Si 1.3863 -1.3863 -1.3862"], "static_permittivity_in_r2SCAN_xx_yy_zz": [13.0, 13.0, 13.0], "supercells": {"small": {"atoms": 64, "nearest_image_Å": 11.1}, "main": {"atoms": 216, "nearest_image_Å": 16.6, "matrix": [[3, 6, 3], [3, 0, 3], [3, 0, -3]], "k_point": [0.23, -0.23, -0.25]}, "large": {"atoms": 512, "nearest_image_Å": 22.2}}}, "notes_on_the_results": {"notes_with_values_in_HSE06_unless_they_name_another_method": ["B_Si(-1) is metastable: in r²SCAN the same atoms are 0.30 eV lower as another defect, which isn't counted and wasn't itself searched. There: One Ge lies 0.31 Å from a 4-fold site of Si, with 1 B at 2.16 Å and 3 Ge at 2.48 Å. One B lies on a 4-fold site of Ge, with 3 Si at 2.08 Å and 1 Ge at 2.16 Å. Those two atoms are 2.16 Å apart."]}, "run_times": ["search of many r²SCAN relaxations, four at a time, in the small cell, 5 runs (64 atoms): 415 to 1,152 s each on 16 vCPUs (AMD EPYC).", "r²SCAN relaxation, in the main cell, 8 runs: 5 to 8 s each on one H100.", "HSE06 band edges, in the primitive cell (2 atoms): 12 s on 32 vCPUs (AMD EPYC).", "r²SCAN band edges, in the primitive cell, 2 runs (2 atoms): 7 to 19 s each on 32 vCPUs (AMD EPYC).", "HSE06 relaxation, in the main cell, 2 runs: 10 to 11 s each on one H100.", "r²SCAN single point, in the main cell on 2×2×2 k-points, 3 runs: 7 s each on one H100.", "r²SCAN single point, in the main cell: 4 s on one H100.", "r²SCAN relaxation, in the large cell, 2 runs: 13 to 14 s each on one H100."]}